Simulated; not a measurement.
{"material": "amorphous SiO₂/largely crystalline HfO₂ with an oxide layer of 75% Ho and 25% Gd", "family": "dipole layers between amorphous silica and largely crystalline hafnia", "design": {"dopant": "Ho", "codopant": "Gd", "share": 25}, "added_cations_1e14_per_cm2": {"Gd": 1.81, "Ho": 5.44}, "method": "Learned potentials made this structure. NEP89 quenched the two films, and PET-MAD relaxed them, and then, with every mass set to 25 u, melted the middle of the stack at 5000 K, held it at 3200 K for 4.5 ps, cooled it to 1400 K in 9 ps and then to 100 K, and relaxed it. r²SCAN in VASP at 420 eV (PAW, Γ point, dipole correction) then relaxed it for up to 12 steps, towards 0.12 eV/Å. Atoms tagged 0 stayed where the potentials put them, and those tagged 2 moved as one body. A threshold shift is the vacuum step of a blank, which is the same stack with a layer of HfO₂, less this stack's. The learned potential is poor for open 4f shells, so it melted Y in place of Gd, and only the DFT relaxation tells the two apart. There Gd is trivalent, with its 4f electrons held in the core, so their levels are left out of the gap. The learned potential is poor for open 4f shells, so it melted Y in place of Ho, and only the DFT relaxation tells the two apart. There Ho is trivalent, with its 4f electrons held in the core, so their levels are left out of the gap. Our DFT code has no PAW file of Eu, Gd or Yb with 4f in the core, so VASP calculated these cells. The undoped ones are our DFT code's.", "check_against_measurements": "This method missed its check: for six elements, differences between mean shifts were 0.32 V off, where 0.25 was allowed and predicting no change gives 0.44. That supports a large change's direction, and not its size. The other quantities are unchecked. Measured with Gd alone, in other stacks: about −0.35 V from a cap of unknown dose, though +0.11 V without the gate's silicon overlayer (Caraveo-Frescas et al., Applied Physics Letters, 2012). No measured shift was compared for Ho.", "limits": "There is no silicon channel, gate metal or fixed charge, and the layer was put at the interface by hand. The potentials have no explicit long-range electrostatics. PET-MAD's energies favour large dipoles more than r²SCAN's do, so it probably exaggerates differences between layers. The slab's free faces can set its gap. The melt's height is fixed by an assumed volume for each oxide, which the added thickness mostly repeats.", "note": "This is one small glass. Its step scatters from glass to glass by 0.6 to 1.2 V, depending on the layer, so only the mean of many is a prediction. A state's shares are of its weight inside VASP's PAW spheres, and another division would give other shares.", "caution": "Some of these results are doubtful; see the notes after them.", "zero_of_the_shifts": "The blank only adds HfO₂ to HfO₂, which should shift nothing, yet its vacuum step lies 0.26 ± 0.05 V from that of the stack with no layer, for an unknown cause. So the zero of these shifts is unsure by about that much, and those from the blank were mostly more negative than the measured ones. This layer's mean shift is negative from the blank and positive from the stack with no layer, so the calculation doesn't show which way it moves a threshold.", "threshold_shift_of_all_cells_V": {"mean": -0.245, "standard_error": 0.076, "cells": 127, "mean_from_the_stack_with_no_layer": 0.015}, "r2SCAN": {"vacuum_step_hafnia_less_silica_eV": -2.527, "slab_gap_eV": 2.794, "highest_filled_state_shares": {"O": 0.92, "Si": 0.0, "Hf": 0.01, "Ho": 0.05, "Gd": 0.02}, "lowest_empty_state_shares": {"O": 0.22, "Si": 0.0, "Hf": 0.78, "Ho": 0.0, "Gd": 0.0}, "threshold_shift_V": 0.85, "largest_force_left_eV_per_angstrom": 0.071, "dopants": {"Gd": {"effective_coordination_number": 5.23, "oxygen_bond_angstrom": 2.297, "share_of_its_oxygens_on_Si": 0.56, "share_of_its_oxygens_on_Hf": 0.33}, "Ho": {"effective_coordination_number": 4.75, "oxygen_bond_angstrom": 2.234, "share_of_its_oxygens_on_Si": 0.26, "share_of_its_oxygens_on_Hf": 0.65}}, "Si_O_Si_bridges": 42, "oxygens_on_one_Si": 12, "O_O_bonds": 0}, "structure_from_the_learned_potentials": {"cell_angstrom": [10.5, 10.5, 29.0], "elements": "O O O O Si O O Si Si Si O O Si O O O O Si Si O O O O O Si Si O Si O O O O O Si Si Si O Si Si Si Si O O O O O O Si O O O O O O O O O O Si Si Si O O Si O O Si O O O Si O O O Hf O O Hf O O O Hf O O Hf O Hf Hf O O O O Hf Hf Hf O O O Hf Hf O O O O O O O Hf Hf Hf Hf O O Hf Hf O O O O Hf O O Hf Hf O Hf O Hf O O O Hf O O O O O O Hf O O O O O O Ho O O Gd Ho O Ho Ho O O O Gd O O Ho O O Ho O", "tags": "01001011111001110110111010011010100000000111001001101010000100000110111021211212122221222112111221122222221111111222111112112112121212122222121111111111111111111111", "positions_angstrom": [[6.782, 2.084, 7.311], [9.873, 8.146, 10.406], [2.41, 1.189, 8.109], [6.141, 0.869, 5.072], [0.365, 7.304, 11.436], [6.708, 7.78, 6.34], [7.884, 9.997, 15.994], [8.831, 2.525, 10.794], [10.072, 5.11, 9.624], [6.564, 8.602, 11.868], [9.97, 6.799, 12.711], [4.824, 8.987, 5.193], [7.979, 6.825, 6.758], [5.291, 2.1, 11.8], [4.58, 6.139, 9.833], [0.695, 5.928, 10.535], [10.348, 5.186, 7.993], [2.297, 0.393, 9.528], [8.553, 7.469, 9.71], [9.706, 1.882, 7.714], [1.073, 0.829, 10.417], [7.446, 8.956, 13.168], [8.656, 5.867, 9.957], [5.014, 4.557, 7.509], [5.098, 0.734, 10.912], [10.426, 5.354, 6.378], [1.465, 5.712, 5.926], [3.518, 3.957, 16.963], [2.208, 9.325, 9.078], [2.702, 5.34, 8.204], [9.915, 3.614, 10.217], [10.083, 3.88, 5.822], [9.003, 2.123, 12.342], [9.359, 0.531, 8.548], [7.016, 2.098, 5.699], [4.957, 0.007, 5.8], [5.346, 5.989, 5.25], [6.513, 0.741, 8.168], [1.21, 9.049, 7.832], [5.143, 7.518, 5.86], [9.977, 2.309, 6.167], [7.277, 8.118, 10.489], [10.283, 7.585, 15.393], [7.782, 5.02, 18.922], [9.336, 6.486, 5.883], [7.905, 10.429, 8.187], [3.579, 0.513, 10.515], [2.366, 6.455, 7.077], [0.948, 1.643, 5.833], [5.681, 9.94, 11.638], [5.977, 1.048, 9.619], [7.331, 5.355, 6.947], [6.042, 1.328, 14.778], [8.602, 1.874, 5.359], [7.332, 3.162, 10.475], [1.222, 7.476, 7.622], [6.362, 3.542, 5.298], [3.753, 7.246, 6.723], [2.174, 0.802, 6.513], [4.769, 6.017, 11.46], [5.979, 4.816, 6.228], [10.334, 9.829, 8.107], [5.356, 10.391, 7.397], [4.13, 4.898, 8.825], [1.809, 9.721, 6.484], [1.558, 8.201, 12.029], [5.792, 3.41, 10.908], [3.577, 0.885, 5.692], [9.023, 1.1, 10.025], [5.776, 4.782, 11.779], [9.72, 6.442, 14.277], [8.545, 7.534, 8.078], [7.64, 5.575, 22.102], [3.082, 10.102, 13.462], [2.388, 6.694, 22.399], [9.203, 0.779, 20.291], [3.471, 9.805, 18.944], [9.39, 1.443, 22.4], [0.734, 9.866, 18.772], [7.638, 8.102, 21.91], [5.967, 9.462, 19.892], [4.138, 4.111, 23.498], [4.13, 2.854, 21.915], [5.888, 8.067, 23.861], [2.388, 1.446, 22.4], [4.918, 8.546, 15.278], [5.89, 6.693, 22.393], [4.137, 9.36, 23.496], [2.391, 5.26, 23.928], [2.346, 1.463, 20.187], [7.692, 2.351, 18.113], [0.635, 8.101, 21.912], [0.604, 8.182, 19.747], [0.497, 1.281, 19.385], [4.331, 8.227, 19.851], [5.891, 5.259, 23.922], [0.636, 2.852, 21.917], [9.812, 6.397, 20.218], [6.89, 1.101, 16.493], [5.889, 1.444, 22.398], [9.389, 2.816, 23.87], [2.386, 8.068, 23.868], [5.888, 0.008, 23.925], [2.389, 0.01, 23.926], [4.138, 0.329, 22.106], [7.638, 2.851, 21.914], [2.776, 0.288, 16.173], [9.408, 3.05, 17.215], [7.804, 9.641, 20.281], [1.319, 6.426, 16.212], [5.824, 5.849, 18.412], [8.171, 6.292, 14.596], [10.421, 0.09, 14.226], [0.638, 9.356, 23.497], [7.639, 9.356, 23.495], [9.389, 0.006, 23.927], [10.269, 3.213, 19.217], [2.343, 7.085, 20.224], [5.501, 4.173, 19.588], [7.121, 3.274, 19.838], [5.938, 1.586, 20.253], [7.639, 0.326, 22.108], [4.216, 1.216, 19.146], [8.92, 6.516, 18.264], [9.388, 8.065, 23.865], [3.877, 9.222, 16.837], [0.2, 1.516, 17.365], [7.64, 4.11, 23.495], [4.503, 7.474, 18.027], [9.387, 5.259, 23.924], [4.886, 4.814, 17.015], [0.639, 4.108, 23.501], [5.748, 6.791, 20.271], [5.887, 2.819, 23.866], [2.244, 4.91, 17.496], [0.639, 0.325, 22.107], [0.64, 5.574, 22.108], [2.387, 2.818, 23.872], [9.39, 6.692, 22.395], [4.13, 8.104, 21.912], [0.55, 7.013, 18.161], [4.138, 5.577, 22.107], [5.259, 0.441, 17.507], [3.608, 2.69, 17.996], [3.406, 5.826, 12.286], [1.33, 0.44, 12.515], [8.535, 2.203, 15.651], [2.701, 6.326, 14.824], [3.345, 7.951, 13.461], [0.978, 4.996, 19.368], [7.226, 7.037, 17.37], [0.688, 10.037, 16.189], [3.79, 1.387, 14.526], [2.129, 8.31, 16.486], [0.312, 5.229, 14.638], [5.374, 7.434, 12.141], [2.22, 4.441, 13.648], [3.223, 3.465, 15.443], [2.273, 2.313, 13.195], [7.089, 8.041, 15.275], [4.562, 3.62, 9.792], [9.948, 5.027, 17.267], [8.399, 0.739, 13.852], [8.96, 8.497, 19.22]]}, "structure_after_r2SCAN": {"cell_angstrom": [10.5, 10.5, 29.0], "elements": "O O O O Si O O Si Si Si O O Si O O O O Si Si O O O O O Si Si O Si O O O O O Si Si Si O Si Si Si Si O O O O O O Si O O O O O O O O O O Si Si Si O O Si O O Si O O O Si O O O Hf O O Hf O O O Hf O O Hf O Hf Hf O O O O Hf Hf Hf O O O Hf Hf O O O O O O O Hf Hf Hf Hf O O Hf Hf O O O O Hf O O Hf Hf O Hf O Hf O O O Hf O O O O O O Hf O O O O O O Ho O O Gd Ho O Ho Ho O O O Gd O O Ho O O Ho O", "tags": "01001011111001110110111010011010100000000111001001101010000100000110111021211212122221222112111221122222221111111222111112112112121212122222121111111111111111111111", "positions_angstrom": [[6.782, 2.084, 7.311], [9.766, 8.175, 10.37], [2.41, 1.189, 8.109], [6.141, 0.869, 5.072], [0.212, 7.313, 11.405], [6.708, 7.78, 6.34], [7.664, 9.919, 15.866], [8.753, 2.541, 10.759], [10.005, 5.11, 9.601], [6.445, 8.588, 11.79], [9.738, 6.828, 12.618], [4.824, 8.987, 5.193], [7.979, 6.825, 6.758], [5.258, 2.087, 11.789], [4.63, 6.14, 9.8], [0.601, 5.931, 10.548], [10.348, 5.186, 7.993], [2.248, 0.397, 9.513], [8.464, 7.467, 9.688], [9.706, 1.882, 7.714], [0.961, 0.773, 10.339], [7.347, 8.974, 13.068], [8.584, 5.864, 9.938], [5.014, 4.557, 7.509], [5.025, 0.742, 10.88], [10.426, 5.354, 6.378], [1.465, 5.712, 5.926], [3.231, 3.906, 16.712], [2.22, 9.322, 9.075], [2.702, 5.34, 8.204], [9.858, 3.617, 10.202], [10.083, 3.88, 5.822], [8.878, 2.145, 12.308], [9.359, 0.531, 8.548], [7.016, 2.098, 5.699], [4.957, 0.007, 5.8], [5.346, 5.989, 5.25], [6.513, 0.741, 8.168], [1.21, 9.049, 7.832], [5.143, 7.518, 5.86], [9.977, 2.309, 6.167], [7.161, 8.108, 10.419], [9.904, 7.481, 15.317], [7.492, 4.953, 18.649], [9.336, 6.486, 5.883], [7.905, 10.429, 8.187], [3.495, 0.606, 10.512], [2.366, 6.455, 7.077], [0.948, 1.643, 5.833], [5.525, 9.897, 11.576], [5.949, 1.033, 9.615], [7.331, 5.355, 6.947], [5.796, 1.196, 14.569], [8.602, 1.874, 5.359], [7.268, 3.187, 10.423], [1.222, 7.476, 7.622], [6.362, 3.542, 5.298], [3.753, 7.246, 6.723], [2.174, 0.802, 6.513], [4.726, 5.989, 11.429], [5.979, 4.816, 6.228], [10.334, 9.829, 8.107], [5.356, 10.391, 7.397], [4.13, 4.898, 8.825], [1.809, 9.721, 6.484], [1.385, 8.209, 12.015], [5.743, 3.403, 10.905], [3.577, 0.885, 5.692], [8.961, 1.114, 10.013], [5.718, 4.758, 11.8], [9.4, 6.376, 14.134], [8.545, 7.534, 8.078], [7.338, 5.478, 21.78], [2.898, 10.071, 13.35], [2.086, 6.597, 22.077], [8.918, 0.688, 19.992], [3.204, 9.727, 18.679], [9.088, 1.345, 22.078], [0.471, 9.768, 18.512], [7.336, 8.004, 21.588], [5.678, 9.353, 19.598], [3.836, 4.013, 23.177], [3.828, 2.756, 21.594], [5.586, 7.969, 23.54], [2.086, 1.348, 22.078], [4.725, 8.516, 15.129], [5.588, 6.595, 22.072], [3.835, 9.262, 23.175], [2.089, 5.163, 23.607], [2.056, 1.354, 19.904], [7.405, 2.294, 17.85], [0.333, 8.003, 21.591], [0.299, 8.083, 19.459], [0.212, 1.177, 19.1], [4.019, 8.127, 19.552], [5.589, 5.161, 23.601], [0.334, 2.754, 21.596], [9.507, 6.32, 19.924], [6.635, 1.014, 16.27], [5.587, 1.346, 22.077], [9.087, 2.718, 23.549], [2.084, 7.97, 23.546], [5.586, -0.09, 23.604], [2.087, -0.088, 23.605], [3.836, 0.231, 21.785], [7.336, 2.753, 21.593], [2.479, 0.246, 15.992], [9.132, 2.958, 16.968], [7.503, 9.553, 19.969], [1.054, 6.353, 15.971], [5.541, 5.791, 18.121], [7.839, 6.218, 14.377], [10.187, 0.008, 14.054], [0.336, 9.259, 23.176], [7.337, 9.258, 23.174], [9.087, -0.092, 23.605], [10.018, 3.108, 18.936], [2.05, 6.998, 19.942], [5.203, 4.113, 19.29], [6.815, 3.22, 19.546], [5.639, 1.516, 19.956], [7.337, 0.229, 21.787], [3.918, 1.158, 18.862], [8.641, 6.431, 17.971], [9.086, 7.967, 23.543], [3.587, 9.19, 16.607], [-0.114, 1.397, 17.108], [7.338, 4.012, 23.174], [4.194, 7.384, 17.749], [9.085, 5.161, 23.603], [4.612, 4.744, 16.745], [0.337, 4.01, 23.18], [5.439, 6.705, 19.981], [5.585, 2.721, 23.545], [1.967, 4.864, 17.251], [0.337, 0.227, 21.786], [0.338, 5.476, 21.787], [2.085, 2.72, 23.55], [9.088, 6.595, 22.074], [3.828, 8.006, 21.591], [0.29, 6.916, 17.901], [3.835, 5.48, 21.786], [4.962, 0.412, 17.247], [3.299, 2.643, 17.753], [3.309, 5.795, 12.148], [1.139, 0.343, 12.42], [8.261, 2.118, 15.421], [2.447, 6.197, 14.633], [3.196, 7.903, 13.372], [0.675, 4.912, 19.063], [6.94, 6.976, 17.119], [0.418, 9.954, 15.978], [3.554, 1.346, 14.368], [1.878, 8.245, 16.148], [0.018, 5.178, 14.464], [5.312, 7.396, 12.129], [1.949, 4.375, 13.358], [2.93, 3.4, 15.207], [2.061, 2.215, 13.017], [6.866, 8.017, 15.093], [4.504, 3.615, 9.801], [9.678, 4.923, 17.059], [8.199, 0.688, 13.673], [8.689, 8.421, 18.942]]}, "notes_on_the_results": {"known_limit": "Where our DFT code holds a lanthanide's 4f shell in the core, it uses pslibrary's PAW files with an added f projector. That projector was set by agreement with VASP, so a repeat in VASP isn't wholly independent. "}, "run_times": ["melt and quench of 2 cells with the learned potential PET-MAD, 64 runs (164 atoms): 2,476 to 5,236 s each on 4 vCPUs (AMD EPYC, Intel Xeon).", "r²SCAN relaxation in VASP, 128 runs (164 atoms): 1,748 to 6,874 s each on 16 vCPUs (AMD EPYC, Intel Xeon).", "HSE06 single point in VASP, 4 runs (164 atoms): 1,313 to 2,103 s each on 16 vCPUs (AMD EPYC, Intel Xeon)."]}